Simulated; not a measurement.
{"formula": "CdTaO3F", "space_group": "P2_1/m", "property": "refractive index and optical absorption", "method": {"name": "r²SCAN by independent particles, moved to HSE06's gap, without excitons, local fields, phonons or spin–orbit coupling", "program": "dft", "known_error": "In our tests on 54 crystals with direct gaps over 1.2 eV, it missed the refractive index measured below the gap by 3% on average, while Abbe numbers were about a quarter too high, and absorption near the edge was often only half the measured."}, "notes": ["The onsets share the error of HSE06's gap. In our tests on 35 oxides of early transition metals to which it gave over 4 eV, HSE06's gap was always wider than the measured one, mostly an edge of absorption, by 1.0 eV on average.", "The remaining notes are on the crystal's structure and ground state.", "In a wide-gap oxide of Ti, V, Nb, Ta, Mo or W, the gap in r²SCAN is typically 0 to 15% below the measured edge of absorption, by our tests."], "structure": {"cell": {"a": 6.642, "b": 3.766, "c": 7.044, "beta": 110.05}, "sites": [["Cd", "2e", 0.1266, 0.25, 0.2092], ["Ta", "2e", 0.3468, 0.25, 0.7946], ["O", "2e", 0.1063, 0.25, 0.8841], ["O", "2e", 0.2121, 0.25, 0.5288], ["O", "2e", 0.5765, 0.25, 0.1323], ["F", "2e", 0.6474, 0.25, 0.7617]], "relaxed_in": "r²SCAN", "starting_structure": "a calculated one from the Open Quantum Materials Database"}, "values": {"refractive_index_at_long_wavelengths": 1.89, "electronic_permittivity": 3.56, "refractive_index_at_589_nm": 1.92, "refractive_index_at_589_nm_by_polarisation": {"at 8° from a": 1.86, "along b": 1.9, "nearly perpendicular to the ab plane": 1.99}, "birefringence_at_long_wavelengths": 0.122, "birefringence_at_589_nm": 0.129, "abbe_number": 40, "onset_of_direct_absorption_at_1_per_μm_eV": 5.98, "onset_above_band_gap_eV": 0.51, "onset_of_direct_absorption_at_10_per_μm_eV": 6.35, "direct_absorption_at_589_nm_per_μm": 0, "efficiency_of_an_ideal_solar_cell_0.5_μm_thick_by_direct_absorption_percent": 0.0}, "ground_state": {"method": "r²SCAN", "program": "dft", "energy_above_hull_meV_per_atom": 24, "magnetic_order": "none"}, "notes_on_the_results": {"notes": ["Every transition is moved up by 1.13 eV, which makes the least direct gap 5.55 eV, as in HSE06. The band gap in HSE06 is 5.47 eV, and without phonons nothing is absorbed between the two.", "The transition across r²SCAN's least direct gap, at Γ, is forbidden or nearly so: its Kane energy 2|p|²/m is under 0.01 eV. The first transition at that point whose mean Kane energy is 1 eV or more lies 0.87 eV higher.", "Direct absorption that is under 1 per μm, but can still matter in a thick piece, begins at the least direct gap of 5.55 eV.", "Some polarisation reaches 1 per μm at 5.94 eV, and at 6.09 eV all of them do, a spread of 0.15 eV. The first polarisation lies at 7° from c and the last at 7° from a, 84° apart.", "Up to 13 eV, the mean ε₂, smoothed by 0.1 eV, has peaks of 5.3 at 7.6 eV and 3.4 at 10.4 eV.", "The remaining notes are on the crystal's structure and ground state.", "The crystal's relaxation began in space group P-1 with 12 atoms in the primitive cell, and ended within 0.03 Å of the higher symmetry of space group P2_1/m."]}, "run_times": {"this_property": ["HSE06 single point with band energies (12 atoms, 45 k-points, bands at 10 k-points): 17 s on 16 vCPUs (Intel Xeon).", "r²SCAN single point with independent-particle optics (12 atoms, 96 k-points, 105 bands, k·p interpolation between the k-points): 2.1 min on 4 vCPUs (Intel Xeon).", "r²SCAN single point with independent-particle optics (12 atoms, 96 k-points, 1 k-point for the optics, 32 empty bands): 47 s on 4 vCPUs (Intel Xeon).", "Together these used 16 vCPU-minutes."]}}